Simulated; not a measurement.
{"title": "A matched pair for the selective deposition of Ru: RuO₄, with tBuCOOH as the inhibitor, on Ru(0001) and on SiO₂", "precursor": "RuO₄ [ruthenium tetroxide]", "inhibitor": "tBuCOOH [pivalic acid]", "co-reactant": "H₂ [hydrogen]", "series": ["Selective deposition: RuO₄ [ruthenium tetroxide], after each inhibitor, on two surfaces. The first is bare Ru(0001), and the second is amorphous SiO₂ with 4.1 OH per nm²"], "method": "Plane-wave PAW DFT, on periodic slabs. Learned potentials quenched any glass and proposed the poses and paths, and r²SCAN+rVV10 refined the lowest, so it gives the structures, bond lengths and charges. The other functionals' energies are single points on those structures, with hybrids only where the slab has a gap. A lower pose or path may exist, and only a few sorts of first reaction were searched. On a layer those were up to three sorts at what is left of the surface, and one attack on the inhibitor.", "known_errors": "Such calculations failed our test of whether they predict a measured selectivity. A kinetic rule, which we fixed beforehand, turned their energies into a call of growth on one surface, on the other, or with no selectivity. It was right for 22 of 50 published cases (44%), where always saying “no selectivity” is right for 25. Of the 25 selective cases it got 6 and had 3 backwards, and it called 9 of the other 25 selective. Where all the functionals agreed it was right for 19 of 38. On 24 further cases it got 11, as does that same guess. This tests the slabs, the energies and that rule together, and says nothing of any one energy's accuracy. The simpler comparisons of rates that are given here weren't tested themselves, and neither they nor the methods' agreement should be read as a forecast of whether or where a film grows. Each surface is one small, ideal patch, which is taken to stay as it is. A rate is that of the most reactive site that was found, however scarce, so a face with few such sites can seem as reactive as one with many. Steps, grain boundaries, dirt, later reactions, the precursor's decomposition in the gas and the growth of nuclei are left out, so a ratio of first steps' rates isn't a film's selectivity. This method's transition states missed our check against measurements: r²SCAN+rVV10 put 18 of 19, mostly of small molecules on silicon and metals, lower against the gas than experiments do, and was off by 0.38 eV on average (76% of their mean size, or 3.7 decades in a rate at 250 °C), and rev-vdW-DF2 by 0.30 eV (59%). A second check judged r²SCAN+rVV10's mean errors by pass marks that we fixed beforehand. Its measurements are mostly of small molecules, and its desorptions mostly of weakly bound ones, near 200 K. The 55 free-energy barriers to desorption from metals were 22% off, mostly too high, which passes, but is no better than guessing one value for all (rev-vdW-DF2 was 30% off, mostly too low, and misses). Without Au and Ag r²SCAN+rVV10's error is 32%, which would miss. The 31 on bare oxides and graphite were 18% off, which passes (rev-vdW-DF2 was 29% off, and misses). The 20 prefactors of desorption were 1.5 decades off, mostly too high, which only just passes, but is no better than guessing one value for all. The 16 free-energy barriers to a first reaction on metals were 26% off, mostly too low, which misses (rev-vdW-DF2 was 26% off, mostly too low, and misses). The 14 free-energy barriers to a layer's decomposition on metals were 51% off, mostly too high, which misses, and is no better than guessing one value for all (rev-vdW-DF2 was 50% off, and misses). The worst was four times too high, in a perfect layer that left its fragments no free site, and 3 more layers gave no value. The 10 chances that a precursor reacts at a collision were 4.2 decades off, too high in 8, which misses, and is no better than guessing one value for all (rev-vdW-DF2 was 4.0 decades off, too high in 8, and misses). About half of those references are our estimates from the dose that saturates a face, whereas the calculation is for its best site. The 12 chances that H₂ or CH₄ reacts at a collision with a metal were 1.6 decades off, too high in 12, which passes (rev-vdW-DF2 was 1.0 decades off, too high in 10, and passes). The 43 full layers' densities were 27% off, which misses. On metals the outcome was right for 42 of 43 molecules that react on heating, and 18 of 27 that leave whole, which misses. Another 5 of its slowest cases hadn't ended. No rate was checked for a precursor of Mo, Ru or Hf, on a native oxide, or for any precursor on a layer. The SiO₂ slab isn't in its lowest form. The values here count from the slab as it was prepared, unless they say otherwise.", "definitions": "Energies are electronic ones, in eV, with no zero-point term. A binding energy, a top and a reaction energy count from the surface and the molecule apart, and are negative where they lie lower. A reaction's top is its highest saddle, or what stands in for one, and its products may lie higher still. Its barrier is that top above the whole molecule's bound state, as it's given. No barrier was searched between that state and the gas or a path's start, so the desorption barrier is taken as the binding's size. A reaction's values are those of the site where its path was followed, and its product may lie lower at another. A table of the fastest reaction's rates takes each method's own fastest at each temperature. But on a layer each reaction's way in from the gas was followed too, and gives the top where it's the harder step. A layer's loss counts from the intact layer, with any co-reactant apart. It's that of one of the better-held molecules, so a weaker one may go sooner, and the last ones later. A method that has no value for it is given r²SCAN+rVV10's in the fates. Those and the uptakes are a freshly dosed layer's, before any co-reactant. A star marks what is bound to the surface, and ·H a molecule or ligand that has taken up a hydrogen.", "rates": {"about": "Rates are by transition-state theory, from each named method's energies on r²SCAN+rVV10's structures, with a value for each temperature. The spread is the range of the methods' logarithms. rev-vdW-DF2 and optB88-vdW are close kin, so their agreement shows little. Gases are ideal, with their translation, rigid rotation, symmetry number and spin. Calculated vibrations are r²SCAN+rVV10's harmonic ones, of the whole molecule and of the surface's light atoms that it engages. A small imaginary one counts as real, and any under 50 cm⁻¹ is raised to that. Vibrations from the clean face are r²SCAN+rVV10's harmonic ones for the same sort of state without the inhibitor, so they leave out any entropy that crowding takes. Estimated vibrations come from a rule of ours, which turns a gas's rigid motions into soft vibrations and is fitted to calculated ones, so their prefactors are only typical ones. On 919 calculated states, most of them outside that fit, it misses the free energy's thermal part by 12% on average (about 13-fold in a rate at 280 °C), and by far more with bulky ligands, so it's shifted to match a like calculated state where there is one. Every site is taken to cover 0.2 nm², to match the calculated one, to ignore its neighbours and to trap each molecule that strikes it while it's empty. Desorption follows from that by detailed balance. “At once” marks a constant over kT/h, about 10¹³ s⁻¹, where this theory fails and no spread is given. A reaction's rate is how fast an unreacted site is converted for good, if that were its only reaction. A product can fall back until its by-product leaves, or until a further step uses it up, which is assumed to take a second. Only the time that a site spends unreacted is counted, so a rate can exceed that step's. A reaction with no barrier, whose product lies below the bound molecule, is taken straight from the gas, with no wait as that molecule, so its rate is an upper limit. A layer's group that leaves as a molecule counts as lost only once it's in the gas. An H atom that splits off an arriving molecule on a metal is assumed not to return. The rate includes the wait for a molecule, so it can't exceed the collisions, and methods that all reach that limit may still differ on the barrier. Tunnelling, other conformers and a weakly bound molecule's free gliding are left out, so the spread isn't the whole error. These are single steps on an ideal face, and not rates of growth.", "celsius": [150, 250, 350], "pressures_Pa": {"precursor": 10, "inhibitor": 100, "co-reactant": 100}}, "surfaces": {"Ru(0001)": {"is": "bare Ru(0001)", "work_function_eV": {"r²SCAN+rVV10": 5.15}}, "SiO₂": {"is": "amorphous SiO₂ with 4.1 OH per nm²", "note": "This is one patch of 1.5 nm² of one glass, whose sites differ from each other and from other patches'. It has strained small rings, and hollows about 5 Å deep.", "slab's_band_edges_from_the_vacuum_eV": {"r²SCAN+rVV10": {"highest_filled": -8.15, "lowest_empty": -1.93}, "HSE06-D3(BJ)": {"highest_filled": -9.09, "lowest_empty": -1.75}}}}, "precursor_on_the_clean_surfaces": {"Ru(0001)": {"doubts": ["Some of these results are doubtful; see the notes after them."], "whole_molecule": {"held_by": "9 bonds between its O and the face's Ru and 1 bond between its Ru and the face's Ru", "shortest_distances_Å": {"its O to the face's Ru": 2.13, "its Ru to the face's Ru": 2.78}, "its_most_stretched_bond": "Ru–O, by 17%", "bader_charge_of_the_bound_molecule_e": -1.9, "binding_energy_eV": {"r²SCAN+rVV10": -4.76, "rev-vdW-DF2": -4.09, "optB88-vdW": -4.15, "spread": "0.67 eV (14%)"}, "vibrations": "calculated", "desorption": {"log10_prefactor_per_second_at_250_C": 16.8, "log10_rate_constant_per_second": {"r²SCAN+rVV10": [-39.2, -28.5, -21.2], "rev-vdW-DF2": [-31.1, -21.9, -15.7], "optB88-vdW": [-31.9, -22.5, -16.2], "spread": [8.1, 6.6, 5.5]}}}, "fastest_reaction_by_r²SCAN+rVV10_at_250_C": {"equation": "RuO₄ → RuO₃* + O*", "doubts": ["Some of these results are doubtful; see the notes after them."], "sort": "scission of its Ru–O bond", "lengths_at_its_top_Å": {"Ru–O, parting": 2.31}, "bader_charge_of_the_gas's_atoms_at_its_end_e": -2.4, "reaction_energy_eV": {"r²SCAN+rVV10": -5.64, "rev-vdW-DF2": -4.83, "optB88-vdW": -4.86, "spread": "0.81 eV (14%)"}, "vibrations": "calculated", "notes_on_the_results": {"doubts": ["One of its bonds parts where no saddle was located, so its saddle is that of another stage.", "Its reaction energy is that of a lower form of the product, to which no way was calculated."]}}, "notes_on_the_results": {"doubts": ["The search for poses also met a reacted state (RuO₄ → RuO₂* + O* + O*) at about -6.7 eV in r²SCAN+rVV10, below the bound molecule and every product on the surface that is given. No path to it is given, so the molecule may be held more firmly than these values and rates suggest.", "One of its paths starts from a minimum at about -5.3 eV in r²SCAN+rVV10, which lies below the bound molecule but wasn't counted as whole. A molecule that settles there is held more firmly, and may face higher barriers, than is given."]}}, "SiO₂": {"cell": "1.45 nm², 101 atoms before the gas, 1×1 k-points and 540 eV", "whole_molecule": {"held_by": "no bond or hydrogen bond, going by distances", "shortest_distances_Å": {"its Ru to the face's O": 3.24}, "bader_charge_of_the_bound_molecule_e": -0.02, "binding_energy_eV": {"r²SCAN+rVV10": -0.64, "rev-vdW-DF2": -0.49, "optB88-vdW": -0.7, "HSE06-D3(BJ)": -0.7, "ωB97M-V": -0.62, "spread": "0.21 eV (33%)"}, "vibrations": "calculated", "desorption": {"log10_prefactor_per_second_at_250_C": 15.2, "log10_rate_constant_per_second": {"r²SCAN+rVV10": [8.9, 10.1, 10.9], "rev-vdW-DF2": [10.6, 11.5, 12.1], "optB88-vdW": [8.2, 9.5, 10.4], "HSE06-D3(BJ)": [8.2, 9.6, 10.5], "ωB97M-V": [9.1, 10.3, 11.1], "spread": [2.4, 2.0, 1.7]}}}, "fastest_reaction_by_r²SCAN+rVV10_at_250_C": {"equation": "O–H* + RuO₄ → O–RuO₃(OH)*", "doubts": ["Some of these results are doubtful; see the notes after them."], "sort": "addition of the face's O–H to its oxo ligand", "lengths_at_its_top_Å": {"O–H, parting": 1.39, "H–O, forming": 1.07, "Ru–O, forming": 2.22}, "bader_charge_of_the_gas's_atoms_at_its_end_e": -0.1, "reaction_energy_eV": {"r²SCAN+rVV10": 0.51, "rev-vdW-DF2": 0.62, "optB88-vdW": 0.41, "HSE06-D3(BJ)": 0.64, "ωB97M-V": 0.67, "spread": "0.26 eV (51%)"}, "vibrations": "calculated", "log10_prefactor_per_second_at_250_C": 11.0, "notes_on_the_results": {"doubts": ["By r²SCAN+rVV10 at 250 °C its product mostly falls back, so its rate rests on the assumed further step, and would be higher if that is quicker."]}}}}, "inhibitor_on_the_clean_surfaces": {"Ru(0001)": {"whole_molecule": {"held_by": "1 bond between its O and the face's Ru", "shortest_distances_Å": {"its O to the face's Ru": 2.13}, "its_most_stretched_bond": "O–H, by 4%", "bader_charge_of_the_bound_molecule_e": -0.05, "binding_energy_eV": {"r²SCAN+rVV10": -1.27, "rev-vdW-DF2": -1.05, "optB88-vdW": -1.12, "spread": "0.22 eV (17%)"}, "vibrations": "calculated", "desorption": {"log10_prefactor_per_second_at_250_C": 17.4, "log10_rate_constant_per_second": {"r²SCAN+rVV10": [3.0, 5.8, 7.6], "rev-vdW-DF2": [5.6, 7.9, 9.4], "optB88-vdW": [4.8, 7.2, 8.8], "spread": [2.6, 2.1, 1.8]}}}, "fastest_reaction_by_r²SCAN+rVV10_at_250_C": {"equation": "tBuCOOH → O₂CtBu* + H*, by O–H scission", "doubts": ["Some of these results are doubtful; see the notes after them."], "sort": "scission of its O–H bond", "lengths_at_its_top_Å": {"O–H, parting": 1.26}, "bader_charge_of_the_gas's_atoms_at_its_end_e": -0.88, "reaction_energy_eV": {"r²SCAN+rVV10": -2.4, "rev-vdW-DF2": -2.06, "optB88-vdW": -2.11, "spread": "0.34 eV (14%)"}, "vibrations": "calculated", "log10_prefactor_per_second_at_250_C": 12.9, "notes_on_the_results": {"doubts": ["Its reaction energy is that of a lower form of the product, to which no way was calculated."]}}, "other_reactions": [{"equation": "tBuCOOH → C₅H₉O₂* + H*, by C–H scission", "r²SCAN+rVV10": {"reaction_energy_eV": -1.12}}]}, "SiO₂": {"cell": "1.45 nm², 101 atoms before the gas, 1×1 k-points and 540 eV", "whole_molecule": {"held_by": "2 hydrogen bonds between its O and the face's H and 1 hydrogen bond between its H and the face's O", "shortest_distances_Å": {"its O to the face's H": 1.74, "its H to the face's O": 1.83}, "bader_charge_of_the_bound_molecule_e": 0.04, "binding_energy_eV": {"r²SCAN+rVV10": -1.32, "rev-vdW-DF2": -1.24, "optB88-vdW": -1.47, "HSE06-D3(BJ)": -1.36, "ωB97M-V": -1.3, "spread": "0.23 eV (17%)"}, "vibrations": "calculated", "desorption": {"log10_prefactor_per_second_at_250_C": 18.7, "log10_rate_constant_per_second": {"r²SCAN+rVV10": [4.1, 6.9, 8.8], "rev-vdW-DF2": [5.1, 7.7, 9.5], "optB88-vdW": [2.3, 5.4, 7.6], "HSE06-D3(BJ)": [3.6, 6.5, 8.5], "ωB97M-V": [4.4, 7.1, 8.9], "spread": [2.8, 2.3, 1.9]}}}, "fastest_reaction_by_r²SCAN+rVV10_at_250_C": {"equation": "OH* + tBuCOOH → O₂CtBu* + H₂O", "doubts": ["Some of these results are doubtful; see the notes after them."], "sort": "condensation of its O–H with the face's O–H group", "lengths_at_its_top_Å": {"O–H, parting": 1.03, "Si–O, parting": 1.71, "H–O, forming": 1.47, "Si–O, forming": 1.99}, "reaction_energy_with_the_by_product_in_the_gas_eV": {"r²SCAN+rVV10": -0.14, "rev-vdW-DF2": -0.07, "optB88-vdW": -0.25, "HSE06-D3(BJ)": -0.16, "ωB97M-V": -0.2, "spread": "0.18 eV (129%)"}, "the_same_with_the_product_settled_to_a_lower_form_which_the_rates_do_not_use_eV": {"r²SCAN+rVV10": -0.32, "rev-vdW-DF2": -0.26, "optB88-vdW": -0.41, "HSE06-D3(BJ)": -0.36, "ωB97M-V": -0.37, "spread": "0.15 eV (47%)"}, "desorption_barrier_of_the_by_product_eV": {"r²SCAN+rVV10": 0.33, "rev-vdW-DF2": 0.28, "optB88-vdW": 0.33, "HSE06-D3(BJ)": 0.28, "ωB97M-V": 0.3, "spread": "0.05 eV (15%)"}, "vibrations": "calculated", "log10_prefactor_per_second_at_250_C": 12.5, "notes_on_the_results": {"doubts": ["One of its bonds parts where no saddle was located, so its saddle is that of another stage."]}}, "other_reactions": [{"equation": "tBuCOOH → O₂CtBu* + H*, by O–H scission, opening one of the face's Si–O bonds", "doubts": ["Some of these results are doubtful; see the notes after them."], "r²SCAN+rVV10": {"reaction_energy_eV": -0.81}, "notes_on_the_results": {"doubts": ["At 250 °C its product mostly falls back.", "Its reaction energy is that of a lower form of the product, to which no way was calculated."]}}]}}, "inhibitor_layers": {"Ru(0001)": {"form": "a layer of C₅H₉O₂ from tBuCOOH, held by O–Ru bonds (tBuCOOH → C₅H₉O₂* + ½ H₂)", "molecules_in_the_cell": 6, "molecules_per_nm2": 3.8, "height_Å": 5.9, "bonds_to_the_face": {"O–Ru": {"for_each_molecule": 2.0, "mean_Å": 2.1}}, "share_of_the_face_hidden_from_above": 0.93, "widest_opening_from_above_Å": 3.1, "widest_opening_with_one_missing_Å": 3.4, "energy_of_adding_the_first_eV": {"r²SCAN+rVV10": -1.71, "rev-vdW-DF2": -1.48, "optB88-vdW": -1.61, "spread": "0.23 eV (13%)"}, "loss_by_heat": {"equation": "C₅H₉O₂* → C₅H₉O* + O*", "doubts": ["An acid's layer on a metal may also decompose by C–H scission, which wasn't searched, and so may go far sooner than this.", "Some of these results are doubtful; see the notes after them."], "reaction_energy_eV": {"r²SCAN+rVV10": 0.44, "rev-vdW-DF2": 0.44, "optB88-vdW": 0.48, "spread": "0.04 eV (9%)"}, "vibrations": "calculated and estimated", "log10_rate_of_crossing_its_top_per_molecule_per_second": {"r²SCAN+rVV10": [2.8, 4.8, 6.1], "rev-vdW-DF2": [3.3, 5.2, 6.5], "optB88-vdW": [2.4, 4.4, 5.9], "spread": [0.9, 0.8, 0.6]}, "notes_on_the_results": {"doubts": ["By r²SCAN+rVV10 at 250 °C its product mostly falls back, so its rate of crossing is an upper limit on its decomposing by this path.", "In C₅H₉O₂* → C₅H₉O* + O* nothing was followed to the gas. Its products lie where the path ended, which may be far above their lowest places. So the molecule may decompose nearly as fast as it crosses that top.", "The layer is crowded, in that its weakest molecule gains 0.6 eV less than a lone one in r²SCAN+rVV10. Any one molecule's loss can relieve that, so a fast loss may only thin the layer."]}}, "loss_by_H₂": {"equation": "C₅H₉O₂* + H₂ → tBuCOOH + H*", "doubts": ["Some of these results are doubtful; see the notes after them."], "note": "In r²SCAN+rVV10 its top is crossed far faster than this, and the rate is set by the escape of what leaves.", "reaction_energy_with_the_by_product_adsorbed_eV": {"r²SCAN+rVV10": -0.28, "rev-vdW-DF2": -0.24, "optB88-vdW": -0.14, "spread": "0.14 eV (50%)"}, "vibrations": "calculated", "log10_rate_per_molecule_per_second": {"r²SCAN+rVV10": [-1.2, 0.9, 2.3], "rev-vdW-DF2": [1.7, 2.2, 2.4], "optB88-vdW": [-1.8, 0.4, 1.5], "spread": [3.5, 1.8, 0.9]}, "notes_on_the_results": {"doubts": ["This is of H₂'s binding. The bound molecule has a bond far longer than in the gas (H–H, by 20%), so it's only loosely called whole.", "The layer is crowded, in that its weakest molecule gains 0.6 eV less than a lone one in r²SCAN+rVV10. Any one molecule's loss can relieve that, so a fast loss may only thin the layer."]}}}, "SiO₂": {"form": "a layer of C₅H₉O₂ from tBuCOOH, held by O–Si bonds, in place of some of the face's OH (tBuCOOH + OH* → C₅H₉O₂* + H₂O)", "molecules_in_the_cell": 4, "molecules_per_nm2": 2.8, "height_Å": 3.9, "bonds_to_the_face": {"O–Si": {"for_each_molecule": 1.0, "mean_Å": 1.65}}, "hydrogen_bonds": {"the face's O–H to its O": {"for_each_molecule": 0.2, "mean_Å": 1.72}}, "share_of_the_face_hidden_from_above": 0.78, "widest_opening_from_above_Å": 2.5, "widest_opening_with_one_missing_Å": 5.6, "face's_protons_left_in_the_cell": {"O–H": 2}, "energy_of_adding_the_first_eV": {"r²SCAN+rVV10": -0.32, "rev-vdW-DF2": -0.27, "optB88-vdW": -0.41, "HSE06-D3(BJ)": -0.35, "ωB97M-V": -0.37, "spread": "0.14 eV (44%)"}, "loss_by_heat": {"equation": "C₅H₉O₂* + H* → tBuCOOH", "doubts": ["Some of these results are doubtful; see the notes after them."], "reaction_energy_with_the_by_product_in_the_gas_eV": {"r²SCAN+rVV10": 1.79, "rev-vdW-DF2": 1.45, "optB88-vdW": 1.68, "HSE06-D3(BJ)": 1.74, "ωB97M-V": 1.8, "spread": "0.35 eV (20%)"}, "vibrations": "calculated", "log10_rate_per_molecule_per_second": {"r²SCAN+rVV10": [-2.2, 1.2, 3.2], "rev-vdW-DF2": [1.3, 3.7, 5.3], "optB88-vdW": [-0.8, 2.8, 4.9], "HSE06-D3(BJ)": [-1.8, 1.3, 3.3], "ωB97M-V": [-2.3, 1.2, 3.3], "spread": [3.6, 2.5, 2.1]}, "notes_on_the_results": {"doubts": ["The step C₅H₉O₂* + H* → tBuCOOH uses up a cell's 2 remaining acidic H, so by itself it can take at most 2 of its 4 molecules, and only thins the layer.", "The layer is crowded, in that its weakest molecule gains 0.4 eV less than a lone one in r²SCAN+rVV10. Any one molecule's loss can relieve that, so a fast loss may only thin the layer."]}}, "loss_by_H₂": {"equation": "C₅H₉O₂* + H₂ → tBuCOOH + H*", "doubts": ["Some of these results are doubtful; see the notes after them."], "vibrations": "calculated", "log10_rate_per_molecule_per_second": {"r²SCAN+rVV10": [-16.5, -12.8, -10.2], "rev-vdW-DF2": [-15.2, -11.7, -9.3], "optB88-vdW": [-16.2, -12.5, -10.0], "HSE06-D3(BJ)": [-16.3, -12.6, -10.1], "ωB97M-V": [-18.4, -14.3, -11.5], "spread": [3.2, 2.6, 2.2]}, "notes_on_the_results": {"doubts": ["The layer is crowded, in that its weakest molecule gains 0.4 eV less than a lone one in r²SCAN+rVV10. Any one molecule's loss can relieve that, so a fast loss may only thin the layer."]}}}}, "precursor_on_a_full_layer": {"Ru(0001)": {"note": "These take the layer as given, though r²SCAN+rVV10 doesn't show it to stay at 150 or 250 or 350 °C.", "doubts": ["Some of these results are doubtful; see the notes after them."], "not_searched": ["No further reaction was searched, since in the learned potential the precursor reacts freely with the face itself."], "whole_molecule": {"held_by": "bonding of its O to the face's Ru and bonding of its Ru to the face's Ru", "shortest_distances_Å": {"its O to the face's Ru": 1.93}, "height_of_its_Ru_above_the_undisturbed_layer's_highest_heavy_atom_Å": -2.3, "bader_charge_of_the_bound_molecule_e": -1.35, "binding_energy_eV": {"r²SCAN+rVV10": -4.79, "rev-vdW-DF2": -4.02, "optB88-vdW": -4.17, "spread": "0.77 eV (16%)"}, "vibrations": "estimated", "desorption": {"log10_prefactor_per_second_at_250_C": 17.7, "log10_rate_constant_per_second": {"r²SCAN+rVV10": [-39.1, -28.2, -20.9], "rev-vdW-DF2": [-30.0, -20.8, -14.7], "optB88-vdW": [-31.8, -22.3, -15.9], "spread": [9.1, 7.4, 6.2]}}}, "notes_on_the_results": {"doubts": ["The search moved inhibitors by up to 1.9 Å across the face, and the energies include that. No barrier to those moves was calculated, so the layer may block more than this shows."]}}, "SiO₂": {"note": "These take the layer as given, though r²SCAN+rVV10 doesn't show it to stay at 250 or 350 °C.", "cell": "1.45 nm², with 157 atoms in the slab and its layer, 1×1 k-points and a cutoff of 540 eV", "whole_molecule": {"held_by": "no bond or hydrogen bond, going by distances", "shortest_distances_Å": {"its Ru to an inhibitor's O": 3.32}, "height_of_its_Ru_above_the_undisturbed_layer's_highest_heavy_atom_Å": -2.0, "bader_charge_of_the_bound_molecule_e": -0.06, "binding_energy_eV": {"r²SCAN+rVV10": -0.57, "rev-vdW-DF2": -0.45, "optB88-vdW": -0.68, "HSE06-D3(BJ)": -0.59, "spread": "0.23 eV (40%)"}, "vibrations": "estimated", "desorption": {"log10_prefactor_per_second_at_250_C": 15.4, "log10_rate_constant_per_second": {"r²SCAN+rVV10": [9.9, 11.0, 11.7], "rev-vdW-DF2": [11.3, 12.1, 12.6], "optB88-vdW": [8.6, 10.0, 10.8], "HSE06-D3(BJ)": [9.7, 10.8, 11.5], "spread": [2.7, 2.1, 1.8]}}}, "fastest_reaction_by_r²SCAN+rVV10_at_250_C": {"equation": "[C₅H₈O₂]H* + RuO₄ → [C₅H₈O₂]ORuO₂(OH)*, where the inhibitor's group is in square brackets", "sort": "an attack at a C–H bond of the inhibitor's, whose carbon is bonded to C", "lengths_at_its_top_Å": {"C–H, parting": 1.43, "H–O, forming": 1.14, "C–O, forming": 2.36}, "reaction_energy_eV": {"r²SCAN+rVV10": -1.2, "rev-vdW-DF2": -0.89, "optB88-vdW": -1.01, "HSE06-D3(BJ)": -1.91, "spread": "1.02 eV (85%)"}, "vibrations": "calculated and estimated", "log10_prefactor_per_second_at_250_C": 12.2}, "other_reactions": [{"equation": "O–H* + RuO₄ → O–RuO₃(OH)*", "r²SCAN+rVV10": {"reaction_energy_eV": 0.68}, "notes_on_the_results": {"doubts": ["At 250 °C its product mostly falls back."]}}]}}, "precursor_on_a_layer_with_one_molecule_missing": {"Ru(0001)": {"note": "These take the layer as given, though r²SCAN+rVV10 doesn't show it to stay at 150 or 250 or 350 °C.", "doubts": ["Some of these results are doubtful; see the notes after them."], "not_searched": ["No further reaction was searched, since in the learned potential the precursor reacts freely with the face itself."], "whole_molecule": {"held_by": "bonding of its O to the face's Ru and bonding of its Ru to the face's Ru", "shortest_distances_Å": {"its Ru to the face's Ru": 2.62, "its O to the face's Ru": 1.89}, "height_of_its_Ru_above_the_undisturbed_layer's_highest_heavy_atom_Å": -2.6, "bader_charge_of_the_bound_molecule_e": -1.63, "binding_energy_eV": {"r²SCAN+rVV10": -4.77, "rev-vdW-DF2": -4.02, "optB88-vdW": -4.13, "spread": "0.75 eV (16%)"}, "vibrations": "estimated", "desorption": {"log10_prefactor_per_second_at_250_C": 17.7, "log10_rate_constant_per_second": {"r²SCAN+rVV10": [-38.8, -28.0, -20.7], "rev-vdW-DF2": [-30.0, -20.9, -14.7], "optB88-vdW": [-31.2, -21.9, -15.5], "spread": [8.8, 7.1, 6.0]}}}, "fastest_reaction_by_r²SCAN+rVV10_at_250_C": {"equation": "RuO₄ → its products* (Ru–O parted)", "doubts": ["Some of these results are doubtful; see the notes after them."], "sort": "the reaction of a pose as DFT relaxed it", "reaction_energy_eV": {"r²SCAN+rVV10": -5.7, "rev-vdW-DF2": -4.86, "optB88-vdW": -4.92, "spread": "0.84 eV (15%)"}, "vibrations": "estimated", "notes_on_the_results": {"doubts": ["No barrier was found on the path to its product, so its rate is an upper limit.", "That nothing hinders its way from the gas is the learned potential's finding alone.", "The search moved inhibitors by up to 2.3 Å across the face, and the energies include that. No barrier to those moves was calculated, so the layer may block more than this shows."]}}, "other_reactions": [{"equation": "RuO₄ → RuO₃* + O*", "doubts": ["Some of these results are doubtful; see the notes after them."], "r²SCAN+rVV10": {"reaction_energy_eV": -5.71}, "notes_on_the_results": {"doubts": ["Its saddle wasn't followed down to the reactants and the products.", "Other bonds changed too, or an inhibitor was pushed up, and the energies include that."]}}], "notes_on_the_results": {"doubts": ["The search moved inhibitors by up to 2.1 Å across the face, and the energies include that. No barrier to those moves was calculated, so the layer may block more than this shows."]}}, "SiO₂": {"note": "These take the layer as given, though r²SCAN+rVV10 doesn't show it to stay at 250 or 350 °C.", "cell": "1.45 nm², with 143 atoms in the slab and its layer, 1×1 k-points and a cutoff of 540 eV", "whole_molecule": {"held_by": "no bond or hydrogen bond, going by distances", "shortest_distances_Å": {"its O to the face's Si": 3.19}, "height_of_its_Ru_above_the_undisturbed_layer's_highest_heavy_atom_Å": -2.0, "bader_charge_of_the_bound_molecule_e": -0.03, "binding_energy_eV": {"r²SCAN+rVV10": -0.56, "rev-vdW-DF2": -0.46, "optB88-vdW": -0.66, "HSE06-D3(BJ)": -0.6, "spread": "0.20 eV (36%)"}, "vibrations": "estimated", "desorption": {"log10_prefactor_per_second_at_250_C": 15.4, "log10_rate_constant_per_second": {"r²SCAN+rVV10": [10.0, 11.1, 11.7], "rev-vdW-DF2": [11.3, 12.1, 12.6], "optB88-vdW": [8.8, 10.1, 11.0], "HSE06-D3(BJ)": [9.6, 10.7, 11.5], "spread": [2.5, 2.0, 1.6]}}}, "fastest_reaction_by_r²SCAN+rVV10_at_250_C": {"equation": "[C₅H₈O₂]H* + RuO₄ → [C₅H₈O₂]ORuO₂(OH)*, where the inhibitor's group is in square brackets", "sort": "an attack at a C–H bond of the inhibitor's, whose carbon is bonded to C", "lengths_at_its_top_Å": {"C–H, parting": 1.5, "H–O, forming": 1.11, "C–O, forming": 2.45}, "reaction_energy_eV": {"r²SCAN+rVV10": -1.4, "rev-vdW-DF2": -1.06, "optB88-vdW": -1.21, "HSE06-D3(BJ)": -2.09, "spread": "1.03 eV (74%)"}, "vibrations": "calculated and estimated", "log10_prefactor_per_second_at_250_C": 12.1}, "other_reactions": [{"equation": "O–H* + RuO₄ → O–RuO₃(OH)*", "r²SCAN+rVV10": {"reaction_energy_eV": 0.53}, "notes_on_the_results": {"doubts": ["At 250 °C its product mostly falls back."]}}]}}, "comparison": {"about": "These are calculated steps on ideal slabs, and no forecast of whether or where a film grows, even where the methods agree. A rule that we built on such steps called 22 of 50 published cases of selective deposition rightly (44%), where always saying “no selectivity” gets 25. What follows comes from the same states as the rates above. The precursor's uptake is how often an empty site gains it for at least a second. Where the bound molecule stays that long, every collision is assumed to count, less any that a calculated saddle before that state turns back. Otherwise it's the collisions times the chance of its likeliest reaction that leaves its central atom there. It has a range where a product can fall back or carry that atom off, or where the whole molecule, if it ignored its neighbours, would fill most sites but leaves within a second, as the further step that uses that state up takes a second or no time. Where r²SCAN+rVV10 has a by-product leave within that second, its calculated exit is the further step, and gives no range. By our own criterion the inhibitor stays where a lone molecule takes the layer's form within 100 s at 100 Pa, and then can't return to the gas within a second. A form that loses an H to a metal, or an acidic one to a bare metallic nitride's N or a metal's adsorbed O (whose hop to the metal is assumed), stays instead unless it's over 0.2 eV uphill in free energy, with that H adsorbed or gone as H₂ at 0.1 Pa, and always where we lack the H's energy. The layer is then taken to be complete, unless heat removes one of its molecules, or takes one over the top of a scission on a metal (other than a β hydrogen's), within a second, which may only thin it, and the precursor then has no rate. Nor has it where a form that wouldn't last crosses such a top, or loses one of two fragments other than H, sooner than it returns to the gas. Otherwise, where no form stays the surface is taken to be clean, though a few molecules may still break there, and where only another form does, whose layer wasn't calculated, the precursor has no rate. A layer is full by our own cut-off on what a further molecule gains, and a missing molecule's site is as it was before the inhibitor came. Further bonds, cross-links and reactions of a molecule's leftover ligands are left out, and only a few sorts of loss were searched. A form that has given off a by-product is assumed not to return, though on a hydroxylated oxide it might, by taking a neighbouring OH's proton.", "the_inhibitor's_fate": {"Ru(0001)": {"note": "These leave out a possible way of decomposing, which wasn't searched.", "r²SCAN+rVV10": ["thins or decomposes", "thins or decomposes", "thins or decomposes"], "rev-vdW-DF2": ["thins or decomposes", "thins or decomposes", "thins or decomposes"], "optB88-vdW": ["thins or decomposes", "thins or decomposes", "thins or decomposes"]}, "SiO₂": {"r²SCAN+rVV10": ["stays", "is thinned by heat", "is thinned by heat"], "rev-vdW-DF2": ["is thinned by heat", "is thinned by heat", "is thinned by heat"], "optB88-vdW": ["reacts too slowly to stay", "is thinned by heat", "is thinned by heat"], "HSE06-D3(BJ)": ["reacts too slowly to stay", "is thinned by heat", "is thinned by heat"], "ωB97M-V": ["stays", "is thinned by heat", "is thinned by heat"]}}, "log10_of_the_precursor's_uptake_on_Ru(0001)_over_that_on_SiO₂": {"without the inhibitor": {"r²SCAN+rVV10": ["11.3 to 23.4", "10.0 to 22.0", "9.1 to 21.1"], "rev-vdW-DF2": ["12.2 to 24.7", "10.7 to 23.1", "9.6 to 21.9"], "optB88-vdW": ["10.1 to 22.2", "9.0 to 21.1", "8.2 to 20.3"], "spread": [2.5, 2.0, 1.6]}}, "at_250_C": {"the inhibitor": "By r²SCAN+rVV10, on Ru(0001) the inhibitor thins or decomposes, and on SiO₂ it is thinned by heat. On Ru(0001) heat breaks up a better-held molecule of the layer in very roughly 10^-5 s (C₅H₉O₂* → C₅H₉O* + O*, +0.4 eV), though its fragments may rejoin. What that leaves can differ from the calculated gap. On Ru(0001) H₂ removes a better-held molecule of the layer in about 10^-1 s (C₅H₉O₂* + H₂ → tBuCOOH + H*, +0.9 eV), which may only thin it, as it's crowded. What that leaves can differ from the calculated gap. On SiO₂ heat removes a better-held molecule of the layer in about 10^-1 s (C₅H₉O₂* + H* → tBuCOOH, +1.8 eV), but that uses up the acidic H, and so only thins it. What that leaves can differ from the calculated gap.", "without the inhibitor": "By r²SCAN+rVV10, on Ru(0001) the precursor binds by 4.8 eV and stays, and is assumed to be taken up at every collision, which is an upper limit, as any barrier on its way in is left out. On SiO₂ the precursor is taken up by reacting (O–H* + RuO₄ → O–RuO₃(OH)*), at under 10^-10 s⁻¹, or at about 10^-6 s⁻¹ if that product, which can fall back, is used up at once. Its calculated uptake is at least tenfold faster on Ru(0001) by all 3 methods."}}, "run_times": {"about": "Measured hours of all the calculations that this pair draws on, most of which other records share. A card is a GPU.", "programs": ["dft", "dft", "PET-MAD-S 1.6.0", "simple-dftd3 1.7"], "r²SCAN+rVV10": {"core_hours": 1530.68}, "rev-vdW-DF2": {"core_hours": 214.76}, "optB88-vdW": {"core_hours": 212.08}, "HSE06-D3(BJ)": {"core_hours": 23.11, "card_hours": 0.14}, "ωB97M-V": {"core_hours": 33.86, "card_hours": 0.19}, "searches, and other runs": {"core_hours": 716.37, "card_hours": 0.29}}}